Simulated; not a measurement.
{"formula": "PbBrCl5", "space_group": "C2/c", "property": "electric field gradients and quadrupole couplings", "method": {"name": "r²SCAN+rVV10", "program": "dft", "known_error": "In our tests on 74 crystals, 83 quadrupole couplings of various elements lay typically 10% from the measured ones, and within 25% four times in five, though small ones can be far off."}, "notes": ["The gradients are for atoms at rest. Vzz is the tensor's principal value of largest size. A coupling is the size of eQVzz/h, for the isotope's tabulated quadrupole moment Q (Stone, IAEA, INDC(NDS)-0833, 2021). A site's number counts its element's sites in the structure's order.", "Spin–orbit coupling is left out, which can move the gradients at and beside Pb. In our tests it moved some heavy elements' by next to nothing, and Bi's in Bi₂Se₃ by over half.", "We haven't compared a gradient at Pb with measurement, so the known error doesn't cover it.", "The remaining notes are on the crystal's structure and ground state.", "The gap of a halide in r²SCAN+rVV10 is typically 25 to 35% too narrow, by our tests."], "caution": "Some of these results are doubtful; see the notes after them.", "values": {"sites": {"Pb": {"Vzz_1e21_V_per_m2": 1.33, "asymmetry": 0.93}, "Br": {"Vzz_1e21_V_per_m2": 126, "asymmetry": 0.03, "isotope": "79Br", "quadrupole_coupling_size_MHz": 940, "highest_NQR_line_MHz": 470}, "Cl1": {"Vzz_1e21_V_per_m2": -25.5, "asymmetry": 0.49, "Vzz_axis": "along a", "isotope": "35Cl", "quadrupole_coupling_size_MHz": 50.4, "highest_NQR_line_MHz": 26.2}, "Cl2": {"Vzz_1e21_V_per_m2": 27.9, "asymmetry": 0.04, "Vzz_axis": "towards a neighbouring Pb", "isotope": "35Cl", "quadrupole_coupling_size_MHz": 55.2, "highest_NQR_line_MHz": 27.6}, "Cl3": {"Vzz_1e21_V_per_m2": 28.3, "asymmetry": 0.04, "Vzz_axis": "towards a neighbouring Pb", "isotope": "35Cl", "quadrupole_coupling_size_MHz": 55.9, "highest_NQR_line_MHz": 28.0}}}, "structure": {"cell": {"a": 10.392, "b": 14.063, "c": 7.478, "beta": 93.2}, "sites": [["Pb", "4e", 0, 0.3819, 0.25], ["Br", "4a", 0, 0, 0], ["Cl", "4e", 0, 0.8939, 0.25], ["Cl", "8f", 0.0987, 0.2789, 0.0421], ["Cl", "8f", 0.1645, 0.475, 0.4055]], "relaxed_in": "r²SCAN+rVV10", "starting_structure": "a calculated one from the Alexandria database"}, "ground_state": {"method": "r²SCAN+rVV10", "program": "dft", "energy_above_hull_meV_per_atom": 128, "magnetic_order": "none"}, "notes_on_the_results": {"notes": ["By Löwdin's projections, Cl1's p orbital along the axis of Vzz holds 1.99 electrons, and the two across it 1.55 each on average; Cl2's p orbital along the axis of Vzz holds 1.47 electrons, and the two across it 1.93 each on average; Cl3's p orbital along the axis of Vzz holds 1.47 electrons, and the two across it 1.93 each on average. These counts move charge from anions to cations, so they compare only between sites with like neighbours, and to about 0.03 electron. In our tests such counts followed large changes of a gradient, but not always those of about 10%.", "Where the asymmetry is near 1, Vzz's sign and axis say little."]}, "run_times": {"this_property": ["r²SCAN+rVV10 single point with electric field gradients (14 atoms, 80 k-points): 13 s on 16 vCPUs (Intel Xeon).", "r²SCAN+rVV10 single point (14 atoms, 80 k-points): 21 s on 16 vCPUs (Intel Xeon).", "Together these used 9.1 vCPU-minutes."]}}